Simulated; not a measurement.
{"formula": "Na4Y3BiTe8", "space_group": "R-3m", "property": "Bader charges", "method": {"name": "r²SCAN+rVV10, with Bader's analysis of the density", "program": "our DFT code", "known_error": "In our tests on over 100 crystals, our DFT code's and VASP's mean charges of an element differed by 0.01 e in the median, and by about 0.3 e at most, in perchlorates, where our DFT code's match a calculation with all the electrons."}, "notes": ["Sites are numbered by element in the order of the structure's list, and are given only where an element's atoms differ by 0.05 e or more.", "A Bader charge is not an oxidation state: in a salt it's usually smaller, and in an alloy it also counts how the atoms share the space.", "Our own script averages the atoms' charges, and gives any maximum of the density on a bond between two like atoms of a non-metal or metalloid to those atoms.", "The values leave out spin–orbit coupling.", "The remaining notes are on the crystal's structure and ground state.", "Without spin–orbit coupling, the gap in r²SCAN+rVV10 of a compound of Pb, Bi or Po can be far wider than the real one, as it is in PbTe and Bi₂Te₃.", "With spin–orbit coupling a gap in r²SCAN+rVV10 is usually too narrow, so it needn't be nearer the real one than the gap without."], "values": {"mean_charges_e": {"Na": 0.85, "Y": 1.88, "Bi": 0.91, "Te": -1.25}, "charges_of_unlike_sites_e": {"Te1": -1.37, "Te2": -1.2}, "mean_basin_volumes_Å3": {"Na": 10.1, "Y": 16.5, "Bi": 25.5, "Te": 48.4}}, "structure": {"cell": {"a": 8.84, "c": 22.301}, "sites": [["Na", "3a", 0, 0, 0], ["Na", "9e", 0.5, 0, 0], ["Y", "9d", 0.5, 0, 0.5], ["Bi", "3b", 0, 0, 0.5], ["Te", "6c", 0, 0, 0.2449], ["Te", "18h", 0.165, 0.835, 0.0876]], "relaxed_in": "r²SCAN+rVV10", "starting_structure": "a calculated one from the Alexandria database"}, "ground_state": {"method": "r²SCAN+rVV10", "program": "our DFT code", "energy_above_hull_meV_per_atom": 4, "magnetic_order": "none"}, "run_times": {"this_property": ["Our DFT code, r²SCAN+rVV10 single point with Bader charges (16 atoms, 108 k-points): 9 s on 16 vCPUs (AMD EPYC)."]}}